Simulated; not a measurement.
{"formula": "BaP4Te2", "space_group": "Pnma", "property": "surface energy and band edges", "of": {"face": "(1 0 0)", "termination": "Te, with Ba at 1.41 Å beneath it as cut"}, "method": {"name": "r²SCAN+rVV10 on a slab, with HSE06 for the band edges that are marked so", "program": "dft", "known_error": "In our tests on ten faces, ionisation energies were on average 0.4 eV off in HSE06 and 0.8 in r²SCAN, and up to 1.1 and 1.7 too low (MgO), and seven faces' affinities 0.3 and 0.4 eV off on average, and up to 0.9 and 1.2; the surface energy is untested."}, "notes": ["The cut parts a slightly buckled plane of atoms, and a face that ends in the whole plane can have very different values.", "The cut breaks 8.7 Ba–Te (3.58 Å) and 4.3 Ba–P (3.59 Å) bonds per nm², for the two new faces together.", "The slab is bare and stoichiometric. A learned potential (PET-OMat) chose its cut and starting positions, from which r²SCAN+rVV10 relaxed it, with its middle held. A reconstruction may have been missed.", "The values leave out spin–orbit coupling.", "The remaining notes are on the crystal's structure and ground state.", "The gap in r²SCAN+rVV10 is typically 20 to 30% too narrow, by our tests."], "structure": {"cell": {"a": 16.564, "b": 6.498, "c": 7.095}, "sites": [["Ba", "4c", 0.1621, 0.25, 0.1003], ["P", "4c", 0.0967, 0.25, 0.6659], ["P", "4c", 0.3785, 0.25, 0.1206], ["P", "8d", 0.0651, 0.0063, 0.4619], ["Te", "4c", 0.2473, 0.25, 0.5952], ["Te", "4c", 0.4373, 0.25, 0.4404]], "relaxed_in": "r²SCAN+rVV10", "starting_structure": "a measured one from the Crystallography Open Database", "slab": {"atoms": 56, "thickness_A": 33.1, "surface_cell": {"a": 6.5, "b": 7.1, "gamma": 90.0}}}, "values": {"surface_energy_J_per_m2": 0.42, "ionisation_energy_eV": 4.8, "electron_affinity_eV": 3.5, "ionisation_energy_hse06_eV": 5.02, "electron_affinity_hse06_eV": 3.32, "gap_at_face_eV": 1.3, "tensile_surface_stress_averaged_over_directions_N_per_m": 0.4, "outer_atoms_move_out_from_slab_middle_A": {"Te": 0.01}}, "ground_state": {"method": "r²SCAN+rVV10", "program": "dft", "energy_above_hull_meV_per_atom": 0, "magnetic_order": "none"}, "run_times": {"this_property": ["The learned potential PET-OMat, first guess at the structure, which DFT may not use (28 atoms): 14 s on 4 vCPUs (Intel Xeon).", "The learned potential PET-OMat, screening and relaxations of candidate slabs, 3 runs (at most 128 atoms): from 49 s (1 face) to 6.4 min (14 faces) on 16 vCPUs (AMD EPYC), summing to 8.8 min.", "r²SCAN+rVV10 relaxation in a fixed cell, 10 runs (cell with vacuum): from 36 s (28 atoms, 9 k-points, 7 steps) to 91 s (84 atoms, 3 k-points, 7 steps) on 16 vCPUs (AMD EPYC), summing to 10 min.", "r²SCAN+rVV10 single point, 16 runs: from 14 s (28 atoms, 32 k-points) to 99 s (84 atoms, 8 k-points, cell with vacuum) on 16 vCPUs (AMD EPYC), summing to 12 min.", "r²SCAN+rVV10 single point, 2 runs (28 atoms): 26 s (4 k-points, cell with vacuum) and 39 s (24 k-points) on 4 vCPUs (AMD EPYC).", "r²SCAN+rVV10 single point with band energies, 6 runs: from 16 s (28 atoms, 30 k-points, bands at 1 k-point) to 4.0 min (84 atoms, 8 k-points, bands at 14 k-points, cell with vacuum) on 16 vCPUs (AMD EPYC), summing to 13 min.", "r²SCAN+rVV10 single point with band energies (28 atoms, 12 k-points, bands at 1 k-point): 26 s on 4 vCPUs (AMD EPYC).", "HSE06 single point with band energies (28 atoms, 18 k-points, bands at 3 k-points): 44 s on 32 vCPUs (AMD EPYC).", "HSE06 single point, 2 runs (56 atoms, 2 k-points, cell with vacuum): 22 to 38 min each on 32 vCPUs (AMD EPYC).", "HSE06 single point, 3 runs (cell with vacuum): from 6.3 min (28 atoms, 4 k-points) to 18 min (56 atoms, 2 k-points) on 16 vCPUs (AMD EPYC), summing to 40 min.", "Together these used 55 vCPU-hours.", "These runs were for 5 cuts of its faces together."]}}